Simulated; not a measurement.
{"formula": "BaZn2Si2O7", "space_group": "Cmcm", "property": "surface energy and band edges", "of": {"face": "(1 1 0)", "termination": "2 O, with Si at 0.80 Å beneath it as cut"}, "method": {"name": "r²SCAN on a slab, with HSE06 for the band edges that are marked so", "program": "dft", "known_error": "In our tests on ten faces, ionisation energies were on average 0.4 eV off in HSE06 and 0.8 in r²SCAN, and up to 1.1 and 1.7 too low (MgO), and seven faces' affinities 0.3 and 0.4 eV off on average, and up to 0.9 and 1.2; the surface energy is untested."}, "notes": ["The band edges are the crystal's own, and leave out the face's states in the gap.", "The cut breaks 8.0 Zn–O (1.94 Å) bonds per nm², for the two new faces together.", "The slab is bare and stoichiometric. A learned potential (PET-OMat) chose its cut and starting positions, from which r²SCAN relaxed it, with its middle held. A reconstruction may have been missed.", "The remaining notes are on the crystal's structure and ground state.", "The gap in r²SCAN is typically 20 to 30% too narrow, by our tests."], "caution": "Some of these results are doubtful; see the notes after them.", "structure": {"cell": {"a": 12.962, "b": 7.843, "c": 6.621}, "sites": [["Ba", "4c", 0, 0.2331, 0.25], ["Zn", "8e", 0.2747, 0, 0], ["Si", "8g", 0.1188, 0.796, 0.25], ["O", "4c", 0, 0.8807, 0.25], ["O", "8g", 0.1928, 0.9662, 0.25], ["O", "16h", 0.1318, 0.3104, 0.5444]], "relaxed_in": "r²SCAN", "starting_structure": "a calculated one from the Materials Project", "slab": {"atoms": 72, "thickness_A": 20.1, "surface_cell": {"a": 6.62, "b": 7.57, "gamma": 90.0}}}, "values": {"surface_energy_J_per_m2": 0.76, "ionisation_energy_eV": 7.12, "electron_affinity_eV": 3.09, "ionisation_energy_hse06_eV": 7.98, "electron_affinity_hse06_eV": 2.71, "gap_at_face_eV": 3.52, "filled_surface_states_above_valence_top_eV": 0.51, "tensile_surface_stress_averaged_over_directions_N_per_m": -0.2, "outer_atoms_move_out_from_slab_middle_A": {"O": -0.17}}, "ground_state": {"method": "r²SCAN", "program": "dft", "energy_above_hull_meV_per_atom": 0, "magnetic_order": "none"}, "notes_on_the_results": {"notes": ["The surface stress isn't converged with thickness: a thinner slab gives -0.7 N/m."]}, "run_times": {"this_property": ["The learned potential PET-OMat, first guess at the structure, which DFT may not use (24 atoms): 14 s on 4 vCPUs (AMD EPYC).", "The learned potential PET-OMat, screening and relaxations of candidate slabs, 3 runs (at most 128 atoms): from 2.4 min (1 face) to 14 min (13 faces) on 16 vCPUs, summing to 21 min.", "r²SCAN relaxation in a fixed cell, 6 runs (cell with vacuum): from 31 s (48 atoms, 9 k-points, 6 steps) to 2.6 min (144 atoms, 6 k-points, 7 steps) on 16 vCPUs (Intel Xeon), summing to 8.3 min.", "r²SCAN single point, 9 runs: from 15 s (96 atoms, 2 k-points, cell with vacuum) to 88 s (144 atoms, 6 k-points, cell with vacuum) on 16 vCPUs (Intel Xeon), summing to 6.5 min.", "r²SCAN single point, 3 runs: from 30 s (24 atoms, 36 k-points) to 49 s (48 atoms, 4 k-points, cell with vacuum) on 4 vCPUs (Intel Xeon), summing to 1.8 min.", "r²SCAN single point with band energies, 3 runs (cell with vacuum): from 77 s (120 atoms, 6 k-points, bands at 17 k-points) to 4.6 min (144 atoms, 6 k-points, bands at 14 k-points) on 16 vCPUs, summing to 8.0 min.", "r²SCAN single point with band energies, 2 runs (24 atoms, bands at 1 k-point): 15 s (3×3×3 k-mesh) and 16 s (36 k-points) on 4 vCPUs (Intel Xeon).", "HSE06 single point with band energies (24 atoms, 3×3×3 k-mesh, bands at 1 k-point): 19 s on 16 vCPUs (Intel Xeon).", "HSE06 single point, 3 runs (cell with vacuum): from 59 s (48 atoms, 4 k-points) to 2.3 min (72 atoms, 4 k-points) on 16 vCPUs (Intel Xeon), summing to 5.1 min.", "Together these used 13 vCPU-hours.", "These runs were for 3 cuts of its faces together."]}}